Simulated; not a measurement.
{"material": "amorphous Hf₉₁Lu₉ oxide", "family": "amorphous high-κ oxides", "design": {"base": "Hf", "second": "Lu", "second_percent": 9, "third": null, "third_percent": 0, "fourth": null, "fourth_percent": 0, "nitrogen": 0}, "nominal_atomic_percent": {"Hf": 30.8, "Lu": 3.05, "O": 66.16}, "method": "One cell of this glass, which learned potentials quenched from the melt and DFT then relaxed. One cell's values scatter about the glass's. Springs kept the hot anions from pairing. So fast a quench leaves more disorder than a real glass has, and the composition may really crystallise or unmix. VASP then calculated the cells in r²SCAN+rVV10 at one k-point, without spin. A cell counts as relaxed if no force is over 0.15 eV/Å. A learned potential proposes how the ions follow a strain or a field, and directions in which it slides are pinned. That can leave one cell's modulus a fifth too high. The moduli are Voigt's averages, an upper bound. Neighbours are counted within 1.32 times the cation's usual distance to its three nearest anions, and their means are over the cations. The mean bond length averages each kind of bond's median. The formation energy is from the elements' crystals and molecules, whose runs had their own cutoff and k-meshes, with no correction. The electrons' responses are plain r²SCAN's. The spectrum is of independent electrons on a finer mesh, with the empty bands raised by HSE06's shift. Tauc's line is fitted where α is 30,000 to 200,000 per cm, and no gap is given where it ends well below the cells' lowest transitions. The index is at 633 nm, from ε∞ in a finite field, with that spectrum's dispersion.", "check_against_measurements": {"summary": "Against measurements on dense films and bulk glasses of oxides and oxynitrides, this method's mean error, and its root-mean-square error in a change, were: density 1% low and 5% (45 cases); Young's modulus 18% low and 21% (29 cases); index 1% high and 3% (34 cases); dielectric constant κ 3% low and 37% (76 cases); Tauc gap 13% low and 23% (31 cases, and 1 with no value). Over amorphous materials of all sorts, they were 1% high and 2% for 50 bond lengths, and 1% high and 13% for 53 coordination numbers. No formation energy or thermal conductivity was compared.", "properties": {"density": {"bar": "met", "least_change_taken_as_resolved": "12%"}, "Young's modulus": {"bar": "missed, with an error in a change of 21% (23% among films), against a bar of 11% and 64% for predicting no change", "least_change_taken_as_resolved": "26%"}, "refractive index": {"bar": "missed, with an error in a change of 4.1% among films, against a bar of 3.5% and 19% for predicting no change", "least_change_taken_as_resolved": "7%"}, "dielectric constant κ": {"bar": "missed, with an error in a change of 37% (45% among films), against a bar of 15% and 90% for predicting no change", "least_change_taken_as_resolved": "57%"}, "Tauc gap": {"bar": "missed, with an error in a change of 23%, against a bar of 9% and 39% for predicting no change", "least_change_taken_as_resolved": "26%"}, "mean bond length": {"bar": "missed, with an error in a change of 2.7% among films, against a bar of 2% and 22% for predicting no change", "least_change_taken_as_resolved": "4%"}, "mean coordination number": {"bar": "missed, with an error in a change of 13% (15% among films), against a bar of 10% and 69% for predicting no change", "least_change_taken_as_resolved": "17%"}}}, "atoms_in_the_cell": {"Hf": 31, "Lu": 2, "O": 65}, "density_g_per_cm3": 9.423, "youngs_modulus_gpa": 147.624, "mean_coordination": 6.303, "mean_bond_length_angstrom": 2.11, "formation_energy_ev_per_atom": -3.731, "static_dielectric_constant": 17.339, "refractive_index": 2.081, "tauc_gap_ev": 5.585, "bulk_modulus_gpa": 130.552, "shear_modulus_gpa": 56.279, "electronic_dielectric_constant": 4.206, "hse06_gap_between_levels_at_gamma_ev": 5.146, "failures": [], "structure_from_the_learned_potential": {"cubic_cell_side_angstrom": 10.717, "positions_angstrom": {"Hf": [[1.957, 10.277, 4.35], [10.619, 8.2, 10.359], [3.08, 6.65, 4.936], [3.281, 6.372, 1.61], [7.313, 3.148, 6.58], [0.212, 3.556, 1.899], [7.545, 9.273, 1.454], [1.002, 9.877, 7.772], [5.202, 0.834, 3.602], [7.75, 2.827, 1.852], [5.479, 1.374, 0.043], [9.222, 5.627, 5.382], [6.938, 10.687, 6.609], [2.863, 3.236, 4.447], [5.371, 4.585, 10.331], [6.01, 6.21, 6.711], [0.246, 6.851, 2.933], [4.063, 1.749, 7.704], [6.49, 8.341, 4.289], [9.739, 9.366, 4.556], [6.474, 8.913, 9.201], [5.553, 4.778, 3.538], [1.38, 3.932, 7.202], [9.061, 4.651, 8.837], [3.155, 9.963, 0.83], [1.217, 5.155, 10.18], [4.101, 9.191, 7.031], [1.529, 1.754, 10.005], [3.372, 6.854, 8.868], [8.037, 6.071, 1.139], [9.882, 2.152, 4.78]], "Lu": [[9.049, 0.945, 9.544], [10.59, 0.022, 1.843]], "O": [[8.776, 10.017, 2.854], [0.047, 0.465, 4.09], [10.168, 5.099, 3.593], [5.11, 6.796, 4.472], [3.423, 0.794, 10.091], [0.163, 3.684, 9.107], [7.408, 7.77, 10.61], [5.838, 1.801, 6.452], [10.102, 6.156, 9.821], [3.019, 8.765, 5.195], [9.245, 4.296, 0.954], [9.277, 9.809, 0.28], [3.986, 6.928, 6.804], [3.242, 1.067, 4.461], [3.866, 8.21, 1.315], [3.316, 3.076, 6.376], [5.387, 10.026, 5.303], [3.416, 5.385, 10.471], [6.095, 9.752, 2.881], [10.31, 8.739, 8.546], [1.198, 2.85, 3.459], [8.3, 2.774, 8.361], [0.316, 0.846, 8.644], [1.944, 5.554, 8.314], [6.921, 1.734, 3.28], [4.508, 8.511, 9.202], [0.523, 9.716, 5.902], [5.724, 3.111, 1.033], [7.638, 5.111, 7.384], [1.736, 3.38, 0.502], [0.567, 2.546, 6.047], [3.502, 5.098, 3.434], [7.338, 5.059, 10.198], [5.859, 4.49, 5.598], [5.311, 10.644, 8.018], [1.773, 7.232, 10.44], [2.861, 0.156, 7.159], [9.48, 2.31, 2.76], [8.531, 3.71, 5.111], [1.176, 5.496, 1.584], [1.989, 5.06, 5.504], [5.215, 5.785, 8.63], [2.106, 10.586, 2.364], [6.176, 10.119, 0.076], [0.402, 8.922, 3.103], [5.19, 2.763, 9.215], [2.367, 8.448, 7.949], [1.254, 9.877, 0.014], [10.124, 7.365, 4.799], [7.513, 6.701, 5.29], [9.708, 7.275, 1.399], [7.829, 10.27, 8.388], [10.182, 5.054, 7.043], [7.91, 9.349, 5.372], [7.575, 1.561, 0.285], [2.465, 2.763, 8.574], [4.714, 2.951, 3.657], [4.493, 0.708, 1.711], [10.571, 1.719, 0.511], [7.347, 4.732, 2.615], [6.198, 8.295, 7.166], [2.208, 7.201, 3.221], [7.339, 7.538, 2.576], [8.412, 1.305, 5.988], [5.224, 5.678, 1.507]]}}, "structure_relaxed_by_dft": {"cubic_cell_side_angstrom": 10.685, "positions_angstrom": {"Hf": [[2.02, 10.492, 4.697], [10.6, 8.146, 10.471], [3.043, 6.701, 4.882], [3.304, 6.376, 1.569], [7.252, 3.149, 6.612], [0.227, 3.52, 1.86], [7.505, 9.409, 1.455], [0.898, 9.742, 7.771], [5.242, 0.941, 3.673], [7.756, 2.795, 1.88], [5.407, 1.369, 0.043], [9.199, 5.569, 5.33], [6.906, 10.622, 6.618], [2.882, 3.335, 4.361], [5.385, 4.576, 10.241], [6.011, 6.239, 6.673], [0.246, 6.723, 2.878], [4.009, 1.755, 7.57], [6.471, 8.385, 4.273], [9.725, 9.238, 4.428], [6.432, 8.876, 9.21], [5.592, 4.864, 3.57], [1.353, 3.897, 7.118], [9.051, 4.671, 8.812], [3.18, 9.981, 1.044], [1.241, 5.096, 10.101], [4.07, 9.149, 7.004], [1.516, 1.654, 9.971], [3.36, 6.82, 8.826], [7.875, 6.07, 1.156], [9.718, 2.038, 4.79]], "Lu": [[8.996, 0.978, 9.571], [10.607, 0.068, 1.913]], "O": [[8.691, 10.185, 2.886], [0.075, 0.382, 4.147], [10.16, 4.952, 3.56], [5.096, 6.848, 4.468], [3.4, 0.76, 10.161], [0.156, 3.653, 9.015], [7.362, 7.807, 10.628], [5.805, 1.783, 6.354], [10.154, 6.122, 9.731], [2.958, 8.771, 5.188], [9.137, 4.181, 0.917], [9.286, 9.754, 0.336], [3.975, 6.936, 6.757], [3.378, 1.241, 4.57], [3.927, 8.198, 1.288], [3.308, 3.189, 6.34], [5.357, 9.989, 5.302], [3.447, 5.345, 10.428], [6.052, 9.834, 2.892], [10.245, 8.631, 8.644], [1.433, 2.728, 3.196], [8.206, 2.793, 8.424], [0.269, 0.765, 8.623], [2.001, 5.466, 8.242], [6.986, 1.831, 3.447], [4.503, 8.453, 9.083], [0.427, 9.565, 5.912], [5.845, 3.124, 0.943], [7.649, 5.143, 7.336], [1.729, 3.33, 0.397], [0.594, 2.55, 5.824], [3.539, 5.187, 3.384], [7.326, 5.131, 10.105], [5.834, 4.503, 5.612], [5.198, 10.649, 7.961], [1.818, 7.188, 10.434], [2.741, 0.138, 6.93], [9.521, 2.261, 2.78], [8.488, 3.655, 5.144], [1.221, 5.417, 1.547], [1.955, 5.086, 5.403], [5.218, 5.779, 8.566], [2.181, 10.372, 2.688], [5.994, 10.065, 0.078], [0.092, 8.737, 2.772], [5.106, 2.745, 9.136], [2.339, 8.417, 7.943], [1.304, 9.901, 0.163], [10.172, 7.257, 4.756], [7.501, 6.681, 5.21], [9.641, 7.005, 1.322], [7.739, 10.279, 8.436], [10.177, 5.015, 6.981], [7.927, 9.349, 5.338], [7.532, 1.314, 0.485], [2.37, 2.596, 8.446], [4.748, 3.058, 3.576], [4.472, 0.851, 1.779], [10.515, 1.718, 0.489], [7.366, 4.722, 2.678], [6.222, 8.32, 7.124], [2.178, 7.232, 3.143], [7.374, 7.655, 2.583], [8.37, 1.296, 6.118], [5.322, 5.708, 1.448]]}}, "run_times": ["melt and quench on the learned potential PET-MAD-S 1.6 (with VASP's single points, to correct its pressure), 6 runs (98 to 103 atoms): 5,828 to 15,591 s each on 4 vCPUs (AMD EPYC).", "r²SCAN+rVV10 relaxation in VASP, 6 runs (98 to 103 atoms): 884 to 3,746 s each on 16 vCPUs (AMD EPYC, Intel Xeon).", "r²SCAN response to a field in VASP, 4 runs (98 to 103 atoms): 1,812 to 2,919 s each on 16 vCPUs (AMD EPYC).", "r²SCAN+rVV10 force constants in VASP, 4 runs (98 to 103 atoms): 861 to 1,534 s each on 16 vCPUs (AMD EPYC).", "r²SCAN+rVV10 elastic constants in VASP, 6 runs (98 to 103 atoms): 1,092 to 2,067 s each on 16 vCPUs (AMD EPYC, Intel Xeon).", "HSE06 levels in VASP, 4 runs (98 to 103 atoms): 309 to 585 s each on 16 vCPUs (AMD EPYC).", "r²SCAN optical spectrum in VASP, 4 runs (98 to 103 atoms): 700 to 1,945 s each on 16 vCPUs (AMD EPYC, Intel Xeon)."]}